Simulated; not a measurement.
{"defect": "a vacancy of O", "passivant": "Cl", "place": "1.2 Å into the amorphous Al₂O₃ from interface 1, amorphous InGaZnO₄ under amorphous Al₂O₃", "stack": "amorphous Al₂O₃ on amorphous InGaZnO₄", "series": ["the passivants of one O vacancy (at O101, a vacancy of O) in a stack of amorphous Al₂O₃ on amorphous InGaZnO₄, by the passivant", "Cl at the O vacancy of amorphous Al₂O₃ in a stack of amorphous Al₂O₃ on amorphous InGaZnO₄, by its depth at interface 1, amorphous InGaZnO₄ under amorphous Al₂O₃"], "model": "The clean cell has 270 atoms and is 11.0 × 11.0 Å in the plane. It repeats 14 Å of amorphous InGaZnO₄ and 11 Å of amorphous Al₂O₃, with no vacuum. The periodic stack has 14 Å of amorphous InGaZnO₄ and 11 Å of amorphous Al₂O₃, with two abrupt interfaces and no hydrogen. Both glasses were melted and quenched together, with walls to keep their cations from mixing, on the learned potential NEP89, and then annealed on the learned potential PET-MAD, while a restraint kept the layers from polarising along the normal. This one was chosen from 8 that r²SCAN relaxed, by their energies, gaps, built-in fields and odd coordinations. r²SCAN aged it by keeping whichever of 630 local disturbances lowered it, and relaxed its atoms and its period at a fixed area. The disorder of so small a cell leaves a built-in field of about 0.4 V/nm in the amorphous InGaZnO₄, in r²SCAN. It is one model of many possible local structures.", "method": "Plane-wave PAW DFT in our DFT code, with waves that fade out about a cutoff of 510 eV and end at 561, the one k-point (¼, ¼, ¼) and 0.01 eV of Gaussian smearing. The meta-GGA r²SCAN and the screened hybrid HSE06 each relaxed all the atoms, at a fixed lattice. The learned potential PET-MAD, which knows no charge, relaxed 58 starts of the bare defect and 52 with the passivant, and proposed their forms. Rough neutral single points, and then the relaxed states' orbitals, suggested which charges could be stable with the Fermi level between about 0.0 and 4.2 eV on HSE06's scale below. No charge past ±4 was tried, nor past ±2 in a cell that differs from the clean one only by an O atom or an added H. r²SCAN relaxed the likeliest forms, and any that were built by rule, with the charge +2, +1 or 0 when bare and +1 or 0 with the passivant. In each charge that the bare defect or the passivated one held, it also relaxed any new form among the lowest two that another learned potential found from those forms and 32 or more distortions. For the bare and the passivated defect that search had two rounds, whose starts and forms are counted together, repeats included. The second had more and other distortions, and handed up to twice as many forms to r²SCAN. HSE06 relaxed the lowest of them, and further starts. Each charge's lowest state was then solved again with a free spin and a search for lower electronic states. A charge counts only if it stays at the defect, and its periodic images are removed by this study's own solution of Komsa and Pasquarello's model for layered dielectrics. The single points are only of the charges that HSE06 holds. So small a cell can't show a shallow level. A layer's band edges are calculated apart, in the same functional on a k-mesh, and lined up by the potential at its inner atoms. They are the bulk material's, and lack a thin layer's confinement, though a monolayer's are those of the lone sheet. A crystal's have r²SCAN's shift from spin–orbit coupling, which nothing else has, and a glass's lie in the tails of its bands. No energy has vibrations or temperature.", "known_errors": "Against 10 measured activation energies of H₂'s reaction with dangling bonds and of the H's loss, with zero-point terms, HSE06 was 0.35 eV off on average (16% of their size). That missed our marks, but beat predicting no change between like cases. The others' mean misses were: HISS 0.36 eV (17%), r²SCAN 0.39 eV (18%). At the Si and Ge of a channel, its barriers counted from H₂ in the gas were on average 0.33 eV too low (21%), and its energies to free an H atom 0.48 eV too high (18%). Some of the measured barriers count from H₂ dissolved in the oxide, which could move that first error by 0.1 eV (6%) either way. Those are all in Si, SiGe, SiC or SiO₂, and no other material's, passivant's or step's energy was checked. r²SCAN's anharmonic X–H stretches were on average 2.6% from 12 measured ones, some of them on free surfaces. That failed our check, as it did no better between like cases than predicting no change. Against 10 measured levels of dangling bonds at Si and SiC under SiO₂, HSE06 was 0.58 eV off on average (28% of the gap). That failed our check, as it did no better between like cases than predicting no change. On Si its +1/0 levels were on average 0.31 eV too low (28%), and its 0/−1 levels 0.13 eV too high (12%). On SiC those of a C adatom over a second-layer C, which may not be the measured centre, were 2.01 eV too high (62%). Against 46 measured levels of main-group defects in bulk crystals, placed in the middle of such stacks' channels, HSE06 gave a value for 43, and was 0.13 eV off on average (7% of the gap). That missed our marks, but beat predicting no change between like cases. Against 24 measured levels of transition metals placed likewise, HSE06 was 0.18 eV off on average (13% of the gap). That passed our check. Against 9 measured levels in insulators, which are less surely assigned, HSE06 gave a value for 7, and was 0.54 eV off on average (8% of the insulator's calculated gap), mostly too low. That missed our marks, but beat predicting no change between like cases. Against 36 measured valence offsets at insulators, HSE06 was 0.73 eV off on average (36% of their size), mostly too low. That missed our marks, but beat predicting no change between like cases. HSE06's isotropic hyperfine couplings were a median of 22% from 9 measured ones. That missed our marks, but beat predicting no change between like cases. This stack's HSE06 barrier for holes from amorphous InGaZnO₄ into amorphous Al₂O₃, as a mean over its interfaces, is 1.21 eV (127%) under one laboratory's measurement, and has the opposite sign, so which side's band edge is the higher is probably wrong here. A 4×4 k-mesh moved r²SCAN's formation energies of seven defects by up to 0.03 eV (about 1%) in a stack on Si that is 12 Å wide, and a Si vacancy's by 0.18 eV (about 5%) in one of 11 Å. The search for forms had one round unless the method says two, and it can miss a lower one, above all in a glass. After one round, a harder search put some charge over 0.1 eV lower in r²SCAN in 18 of 70 random defects, by 0.55 eV on average (19% of those formation energies) and up to 1.3. After two, a third round did so in 8 of 50 others, by 0.47 eV on average (23% of those formation energies) and up to 1.0. A state with fewer than two unpaired electrons had our DFT code's light search for lower electronic states, and its standard one lowered none of 180 such states. In 139 defects, VASP's r²SCAN levels on the same structures differed by 0.02 eV on average (0.8% of the first layer's HSE06 gap). In 73 cases drawn at random, a wider search from another seed found a passivated form over 0.1 eV lower in r²SCAN for 21, by up to 3.44 eV (74% of its binding energy). In 69 cases, VASP's r²SCAN binding energy on the same structures differed by 0.03 eV on average (0.5%).", "notes": ["In HSE06 the valence band of amorphous Al₂O₃ reaches into the gap of amorphous InGaZnO₄, to 0.35 eV, so a level or a Fermi level under that lies in that band.", "Bare: In HSE06 these atoms have left their sites in the clean stack, by up to 1.8 Å: in charge +2, +1 and 0, Al178. The energies and levels of such a charge include that rearrangement.", "Bare: In charge +2 the atoms ended in different forms in HSE06 and r²SCAN, so part of their difference is one of structure.", "Bare: In HSE06's charge +2, +1 and 0 the stack has rebonded well beyond the defect, and an atom over 5 Å away has moved by over 1 Å. Its energy and levels include that rearrangement.", "Bare: No vacancy was annealed. An ionic glass can close up around an ionised one, so charge +2 may reach lower forms, which would raise its levels. In two bulk cells of amorphous IGZO, anneals gained 0.5 to 0.9 eV, though much of that may have been the glass's own ageing.", "Bare: The defect may have further levels in its own layer's wider gap, since a charge whose orbital lies in the bands of amorphous InGaZnO₄ can't be kept on it here.", "Bare: At a level outside the gap of amorphous InGaZnO₄, one of the two charges would in time give its carrier to those bands. It stays at the defect here, since this thin cell's gap is wider or its own atoms hold it.", "With the passivant: In HSE06 these atoms have left their sites in the clean stack, by up to 1.7 Å: in charge +1, Al178. The energies and levels of such a charge include that rearrangement.", "With the passivant: In HSE06's charge +1 the stack has rebonded well beyond the defect, and an atom over 5 Å away has moved by over 1 Å. Its energy and levels include that rearrangement.", "With the passivant: Other charges were tried only in r²SCAN, which gave none that HSE06 took up. This cell can't show a shallow level.", "With the passivant: The defect may have further levels in its own layer's wider gap, since a charge whose orbital lies in the bands of amorphous InGaZnO₄ can't be kept on it here.", "Bare: In HSE06's charge +2, +1 and 0 the atoms that have moved or rebonded reach nearly or right across the cell, so that form may need its own periodic images. "], "conventions": "Edges, levels and orbitals count from each functional's own valence edge of amorphous InGaZnO₄, where that layer comes nearest to the bare defect. A built-in field makes that edge vary with depth, which moves any energy that changes the charge. A binding energy is what it takes to remove the passivant, and a reaction energy is negative where passivation gives energy off. An energy at an edge or at mid-gap has the Fermi level there in amorphous InGaZnO₄, and each defect in its lowest held charge. Atoms keep their numbers in the clean stack, added ones follow those, and z runs across the layers. Each near atom is at its periodic image nearest the defect, so a bond may cross the cell's edge. An IAO charge is an atom's charge in our DFT code's intrinsic atomic orbitals.", "band_edges_eV": {"HSE06": {"amorphous InGaZnO₄": {"valence": 0.0, "conduction": 2.62}, "amorphous Al₂O₃": {"valence": 0.35, "conduction": 5.78}}, "HISS": {"amorphous InGaZnO₄": {"valence": 0.0, "conduction": 3.55}, "amorphous Al₂O₃": {"valence": 0.28, "conduction": 6.79}}, "TASK": {"amorphous InGaZnO₄": {"valence": 0.0, "conduction": 2.47}, "amorphous Al₂O₃": {"valence": 0.25, "conduction": 6.36}}, "r²SCAN": {"amorphous InGaZnO₄": {"valence": 0.0, "conduction": 1.51}, "amorphous Al₂O₃": {"valence": 0.32, "conduction": 4.69}}}, "binding_energy_eV": {"against a free Cl atom": {"with both in charge +1": {"HSE06": 3.83, "HISS": 4.09, "r²SCAN": 3.92}, "at the conduction edge": {"HISS": 2.86}}}, "effect on the gap of amorphous InGaZnO₄": {"bare, it has the charge +2 across the gap, as a fixed charge or an ionised donor; with the passivant, it has the charge +1 across the gap, as a fixed charge or an ionised donor": ["HSE06", "HISS", "r²SCAN"]}, "lowest_held_charges_as_the_Fermi_level_rises_through_that_gap": {"bare": {"HSE06": ["+2"], "HISS": ["+2"], "TASK": ["+2", "0"], "r²SCAN": ["+2"]}, "passivated": {"HSE06": ["+1"], "HISS": ["+1"], "r²SCAN": ["+1"]}}, "charge_transition_levels_eV": {"bare": {"+2/+1, which are never the lowest together in HSE06": {"HSE06": 4.08, "HISS": 4.78, "TASK": 3.06, "r²SCAN": 3.09}, "+2/0": {"HSE06": 3.22, "HISS": 3.86, "TASK": 2.36, "r²SCAN": 2.3}, "+1/0, which are never the lowest together in HSE06": {"HSE06": 2.37, "HISS": 2.94, "TASK": 1.67, "r²SCAN": 1.51}}, "passivated": "No deep level was found."}, "agreement_of_the_functionals": {"spread_of_the_binding_energy_at_mid-gap": "0.52 eV, or 49% of HSE06's binding energy", "all_give_the_reaction_with_the_elements_one_sign": false, "all_give_one_effect_on_the_gap": true}, "bare_at_mid-gap_in_HSE06": [{"charge": "+2", "net_spin_moment_mu_B": 0, "atoms": [{"atom": "Al178", "bonds_angstrom": {"O264": 1.693, "O262": 1.743, "O259": 1.784, "O260": 1.801}, "bond_angles_degrees": [96.7, 97.4, 103.1, 113.6, 120.4, 121.5], "iao_charge": 1.33, "iao_charge_in_the_clean_stack": 1.35}, {"atom": "Al164", "bonds_angstrom": {"O137": 1.738, "O240": 1.765, "O215": 1.798, "O202": 1.97}, "bond_angles_degrees": [84.2, 106.4, 108.8, 112.0, 120.4, 124.7], "iao_charge": 1.38, "iao_charge_in_the_clean_stack": 1.37}, {"atom": "Ga11", "bonds_angstrom": {"O193": 1.834, "O106": 1.84, "O264": 1.858, "O216": 1.87}, "bond_angles_degrees": [84.0, 89.2, 111.6, 113.4, 120.7, 141.5], "iao_charge": 1.13, "iao_charge_in_the_clean_stack": 1.11}, {"atom": "Ga12", "bonds_angstrom": {"O74": 1.836, "O83": 1.848, "O268": 1.917, "O119": 1.925}, "bond_angles_degrees": [85.6, 87.9, 97.0, 115.5, 135.5, 139.1], "iao_charge": 1.15, "iao_charge_in_the_clean_stack": 1.11}, {"atom": "O259", "bonds_angstrom": {"Al178": 1.784, "Al168": 1.817, "Al180": 1.858}, "bond_angles_degrees": [96.8, 125.6, 134.0], "iao_charge": -0.89, "iao_charge_in_the_clean_stack": -0.88}, {"atom": "Ga14", "bonds_angstrom": {"O84": 1.841, "O266": 1.9, "O260": 1.919, "O138": 1.99, "O62": 2.28}, "iao_charge": 1.1}, {"atom": "O264", "bonds_angstrom": {"Al178": 1.693, "Ga11": 1.858, "Zn44": 2.12}, "bond_angles_degrees": [92.8, 111.2, 150.9], "iao_charge": -0.94, "iao_charge_in_the_clean_stack": -0.95}, {"atom": "In25", "bonds_angstrom": {"O106": 2.062, "O225": 2.131, "O117": 2.148, "O229": 2.176, "O134": 2.321}, "iao_charge": 1.3, "iao_charge_in_the_clean_stack": 1.31}], "distances_across_the_defect_angstrom": {"Al178–Ga11": 3.44, "Al164–Ga11": 4.63, "Al178–Al164": 5.71}, "new_bonds_angstrom": {"Ga11–O264": 1.86, "Ga14–O62": 2.28, "Ga14–O266": 1.9, "In25–O134": 2.32, "Zn44–O104": 2.25, "Zn59–O130": 2.07, "O105–Al153": 1.9, "O113–Al149": 1.99, "O122–Al146": 1.8, "O122–Al157": 1.89, "Al164–O202": 1.97, "Al178–O259": 1.78, "Al178–O260": 1.8}, "broken_bonds_angstrom": {"Ga12–O259": 2.57, "Ga14–O264": 3.78, "In25–O122": 3.29, "In38–O241": 3.1, "Zn59–O266": 3.71, "O98–Al154": 2.91, "O113–Al146": 3.79, "O122–Al178": 3.7, "Al157–O260": 3.11}, "largest_move_of_a_host_atom_angstrom": {"within 5 Å": 1.85, "beyond": 1.48}, "included_correction_for_periodic_images_eV": 0.37}], "passivated_in_HSE06": [{"charge": "+1", "net_spin_moment_mu_B": 0, "atoms": [{"atom": "Cl271", "bonds_angstrom": {"Ga11": 2.217, "Al178": 2.313}, "bond_angles_degrees": [102.1]}, {"atom": "Ga12", "bonds_angstrom": {"O74": 1.829, "O83": 1.861, "O268": 1.9, "O119": 1.956}, "bond_angles_degrees": [85.9, 87.1, 92.7, 119.1, 136.1, 140.4], "iao_charge_in_the_clean_stack": 1.11}, {"atom": "O259", "bonds_angstrom": {"Al178": 1.808, "Al168": 1.828, "Al180": 1.887}, "bond_angles_degrees": [97.3, 126.4, 130.3], "iao_charge": -0.88, "iao_charge_in_the_clean_stack": -0.88}, {"atom": "In22", "bonds_angstrom": {"O231": 2.043, "O203": 2.093, "O131": 2.154, "O64": 2.171, "O77": 2.185}, "iao_charge": 1.25, "iao_charge_in_the_clean_stack": 1.23}, {"atom": "O65", "bonds_angstrom": {"Ga19": 1.818, "Zn46": 1.979, "In35": 2.268}, "bond_angles_degrees": [98.3, 123.0, 138.7], "iao_charge": -0.97, "iao_charge_in_the_clean_stack": -0.95}, {"atom": "In25", "bonds_angstrom": {"O106": 2.053, "O225": 2.127, "O229": 2.187, "O134": 2.295, "O117": 2.304, "O204": 2.338}, "iao_charge": 1.29, "iao_charge_in_the_clean_stack": 1.31}, {"atom": "O122", "bonds_angstrom": {"Al183": 1.793, "Al146": 1.795, "Al157": 1.91}, "bond_angles_degrees": [94.1, 121.9, 138.2], "iao_charge": -0.9, "iao_charge_in_the_clean_stack": -0.9}, {"atom": "In39", "bonds_angstrom": {"O218": 2.054, "O102": 2.064, "O70": 2.086, "O261": 2.165, "O117": 2.411}, "iao_charge": 1.24, "iao_charge_in_the_clean_stack": 1.25}], "new_bonds_angstrom": {"Ga11–Cl271": 2.22, "In25–O134": 2.29, "In25–O204": 2.34, "In39–O117": 2.41, "Zn44–O104": 2.13, "Zn59–O130": 2.27, "O105–Al153": 1.89, "O113–Al149": 1.96, "O122–Al146": 1.79, "O122–Al157": 1.91, "Al164–O202": 1.97, "Al178–O259": 1.81, "Al178–O260": 1.97, "Al178–Cl271": 2.31}, "broken_bonds_angstrom": {"Ga12–O259": 2.42, "In22–O65": 2.9, "In25–O122": 3.35, "In39–O72": 3.13, "Zn59–O266": 3.66, "O98–Al154": 2.82, "O113–Al146": 3.74, "O122–Al178": 3.65, "Al157–O260": 3.14}, "largest_move_of_a_host_atom_angstrom": {"within 5 Å": 1.72, "beyond": 1.27}, "included_correction_for_periodic_images_eV": 0.15, "near_atoms_angstrom": {"Cl271": [0.0, 0.0, 0.0], "Ga11": [0.91, 0.81, -1.85], "Al178": [0.13, -2.28, -0.36], "O262": [0.64, -2.44, 1.32], "O264": [-2.05, -1.8], "O216": [0.72, 2.56, -1.32], "O61": [-2.9, 0.11], "O137": [-0.89, 1.38, 2.59], "O259": [-1.65, -2.58, -0.32], "O193": [0.1, 0.2, -3.32], "Al168": [-3.02, -1.49, 0.23], "O240": [-2.2, 2.55], "Al164": [-1.08, 2.83, 1.63], "O106": [2.72, 1.1, -1.82], "O199": [1.34, -0.41, 3.16], "O250": [-2.23, -1.8, 2.13], "Al184": [-2.44, 0.15, 2.65], "Al183": [2.85, 0.01], "O122": [3.22, -1.46, 1.4], "O83": [-3.47, -1.2, -1.56], "Al157": [2.28, -3.1, 1.67], "In25": [4.5, 0.5, -1.0], "Ga12": [-2.93, -2.79, -2.36], "Al180": [-1.58, -4.46, -0.17], "O204": [-4.45, 1.6], "O225": [4.5, -1.63, -1.02], "O74": [-1.74, -2.73, -3.74], "O134": [4.15, 2.73, -0.61], "Al146": [4.65, -2.26], "O268": [-2.13, -4.46, -1.92], "O229": [5.38, 0.87, 0.97], "O70": [2.94, 0.82, -4.85], "O117": [5.23, 0.38, -3.18], "O119": [-4.66, -3.65, -2.04], "In39": [4.34, -5.15], "O102": [4.76, -2.47, -4.19], "O261": [3.42, -0.54, -7.1], "O218": [-5.08, 0.04, -6.24], "O64": [1.66, -0.09, -9.45], "O203": [3.83, -1.87, -9.72], "Zn46": [1.85, -0.71, 10.73], "O231": [1.12, -2.54, -11.14], "In22": [2.55, -1.08, -11.17], "O131": [2.14, 0.98, -11.68], "In35": [-0.63, -2.06, -12.12], "O65": [0.66, -0.65, 12.31], "Ga19": [0.81, 1.13, 12.68], "O77": [3.85, -1.45, 12.75]}}], "higher_forms_with_the_passivant": {"charge +1": {"r²SCAN": [{"eV_higher": 0.56, "net_spin_moment_mu_B": 0, "new_bonds_angstrom": {"Ga11–Cl271": 2.27, "O82–Al176": 2.0, "O105–Al153": 1.91, "Al164–O202": 1.93, "Al178–Cl271": 2.18}, "broken_bonds_angstrom": {"In40–O105": 2.83, "O82–Al149": 2.59}}, {"eV_higher": 0.87, "net_spin_moment_mu_B": 0, "new_bonds_angstrom": {"Al178–Cl271": 2.24}}, {"eV_higher": 1.08, "net_spin_moment_mu_B": 0, "new_bonds_angstrom": {"Ga11–Cl271": 2.23, "O98–Al182": 1.99, "O115–Al178": 1.93, "Al146–O213": 2.22, "Al157–O230": 2.14, "Al164–Cl271": 2.28, "Al192–O216": 1.94}, "broken_bonds_angstrom": {"O98–Al192": 2.49}}]}}, "charges_tried_and_not_held_with_the_passivant": {"r²SCAN": {"0": "an electron lay in the stack's own empty states, wholly or in part"}}, "run_times": ["r²SCAN relaxation in our DFT code, 54 runs (269 to 270 atoms): 71 to 705 s each on 16 vCPUs (AMD EPYC, AMD EPYC 9R45, Intel Xeon).", "search of the defect's forms with the learned potential PET-MAD, 4 runs (269 to 270 atoms): 160 to 325 s each on 16 vCPUs (Intel Xeon).", "r²SCAN single point with a search for lower states in our DFT code, 9 runs (269 to 270 atoms): 135 to 575 s each on 16 vCPUs (AMD EPYC, Intel Xeon).", "r²SCAN rough single points on the proposed forms in our DFT code, 9 runs (269 to 270 atoms): 62 to 187 s each on 16 vCPUs (AMD EPYC, Intel Xeon).", "relaxations with a learned potential, and not DFT, 8 runs (269 to 270 atoms): 7 to 18 s each on one shared H100.", "HSE06 relaxation in our DFT code, 5 runs (269 to 270 atoms): 16 to 31 s each on one H200.", "HSE06 single point with a search for lower states in our DFT code, 3 runs (269 to 270 atoms): 33 to 77 s each on one H200.", "HSE06 single point with a search for lower states in our DFT code (269 atoms): 37 s on one H100.", "HISS single point with a search for lower states in our DFT code, 2 runs (269 to 270 atoms): 60 to 63 s each on one H100.", "HISS single point with a search for lower states in our DFT code, 2 runs (269 atoms): 65 to 70 s each on one H200.", "TASK single point with a search for lower states in our DFT code, 4 runs (269 to 270 atoms): 129 to 219 s each on 16 vCPUs (AMD EPYC, Intel Xeon).", "HSE06 relaxation in our DFT code (270 atoms): 463 s on 16 vCPUs (AMD EPYC).", "HSE06 single point with a search for lower states in our DFT code (270 atoms): 683 s on 32 vCPUs (AMD EPYC).", "HISS single point with a search for lower states in our DFT code (270 atoms): 1,081 s on 32 vCPUs (Intel Xeon)."]}